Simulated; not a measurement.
{"formula": "Mo2Fe", "space_group": "I4/mcm", "property": "electric field gradients and quadrupole couplings", "method": {"name": "r²SCAN", "program": "dft", "known_error": "In our tests on 74 crystals, none a known magnet or with a U, 83 quadrupole couplings lay typically 10% from the measured ones, but small ones can be far off, and in four salts with nearly degenerate d orbitals Fe's Mössbauer splittings were mostly 1.6 to 3 times too large."}, "notes": ["The gradients are for atoms at rest. Vzz is the tensor's principal value of largest size. A coupling is the size of eQVzz/h, for the isotope's tabulated quadrupole moment Q (Stone, IAEA, INDC(NDS)-0833, 2021).", "The gradients are those of the magnetic state, whose order, uneven filling of the orbitals or slight distortion can give a site a gradient or an asymmetry that the structure's symmetry forbids. Where it makes a site's atoms differ, the largest is given. An NQR line leaves out the hyperfine field of that order, which would split it.", "The remaining notes are on the crystal's structure and ground state.", "r²SCAN puts the magnetic metals Cr, Fe and Co too low in energy beside many of their compounds, so one that has been made can seem unstable, most of all where that element is among its competing phases.", "r²SCAN can give a metal moments that are too large, or that the real one lacks, and can choose the wrong order."], "caution": "Some of these results are doubtful; see the notes after them.", "structure": {"cell": {"a": 5.898, "c": 4.866}, "sites": [["Mo", "8h", 0.1573, 0.6573, 0], ["Fe", "4a", 0, 0, 0.25]], "relaxed_in": "r²SCAN", "starting_structure": "a calculated one from the Alexandria database"}, "values": {"sites": {"Mo": {"Vzz_1e21_V_per_m2": -3.3, "asymmetry": 0.29, "Vzz_axis": "at right angles to c", "isotope": "95Mo", "quadrupole_coupling_size_MHz": 1.76, "highest_NQR_line_MHz": 0.518}, "Fe": {"Vzz_1e21_V_per_m2": -1.42, "asymmetry": 0.0}}}, "ground_state": {"method": "r²SCAN", "program": "dft", "energy_above_hull_meV_per_atom": 265, "magnetic_order": "antiferromagnetic"}, "notes_on_the_results": {"notes": ["By Löwdin's projections, Mo's d orbitals hold 5.31 electrons, and dxy + dx²−y² − (dxz + dyz)/2 − dz² is −0.04, with z along the axis of Vzz. These counts move charge from anions to cations, so they compare only between sites with like neighbours, and to about 0.03 electron. A positive imbalance makes Vzz more positive, but uneven p orbitals, which aren't counted, often outweigh it.", "At Fe, a coarser mesh of k-points may change the gradient by up to a quarter, or by 0.04 × 10²¹ V/m² where it is small.", "The remaining notes are on the crystal's structure and ground state.", "Another structure of this formula, one built by analogy with a form of Mo₂Ru, in space group P4_2/mnm, lies 170 meV per atom below the crystal."]}, "run_times": {"this_property": ["r²SCAN single point with electric field gradients, 2 runs (12 atoms, spin-polarised): 25 s (500 k-points) and 43 s (1,134 k-points) on 16 vCPUs (AMD EPYC).", "r²SCAN single point (12 atoms, 500 k-points, spin-polarised): 31 s on 16 vCPUs (AMD EPYC).", "Together these used 26 vCPU-minutes."]}}